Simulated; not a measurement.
{"formula": "(NH4)6Sb4(SO4)3F12", "space_group": "P3", "property": "the electronic and static permittivities, Born charges and optical vibrations at Γ", "method": {"name": "the dielectric response, starting from the crystal as relaxed in HSEsol", "program": "our DFT code", "run_in": "HSEsol", "by_quantity": ["birefringence: HSEsol, of the electrons alone, at long wavelengths; in size", "refractive index: HSEsol, of the electrons alone, at long wavelengths"], "in_general": "Perturbation theory gives the electronic permittivity and, except in most magnets, the Born charges. Where it can't take the ground state's functional, another stands in. Harmonic vibrations give the ions' part. Against measurements, r²SCAN's electronic permittivity was typically 5% off (HSE06's 2%), at worst 31% high or 66% low, and the top frequency 3%. Across 120 crystals, r²SCAN's static permittivity was typically 4% off below 20, and 21% above. Our DFT code gives the electrons' response and force constants. A repeat uses VASP. Our own scripts take slopes where runs give only forces or Berry phases, impose symmetry and sum rules, find the modes, and apply Gonze and Lee's formulas.", "caveats": ["Those differ slightly, which adds to the error of any difference between the runs, and can by itself fail a check."]}, "caution": "Some of these results are doubtful; see the notes after them.", "values": {"electronic_permittivity": 2.45, "static_permittivity": null, "refractive_index": 1.564, "birefringence": 0.012, "lowest_optical_vibration_at_Γ_in_cm⁻¹": null, "highest_vibration_at_Γ_without_the_longitudinal_shift_in_cm⁻¹": null, "highest_vibration_at_Γ_with_the_longitudinal_shift_in_cm⁻¹": null}, "structure": {"cell": {"a": 17.096, "c": 7.44}, "sites": [["N", "3d", 0.0337, 0.2778, 0], ["N", "3d", 0.0633, 0.4788, 0.6833], ["N", "3d", 0.1183, 0.7352, 0.4673], ["N", "3d", 0.2644, 0.2261, 0.7901], ["N", "3d", 0.3895, 0.1143, 0.3575], ["N", "3d", 0.4519, 0.3944, 0.155], ["H", "3d", 0.0085, 0.5622, 0.1648], ["H", "3d", 0.0415, 0.2507, 0.1172], ["H", "3d", 0.0213, 0.7935, 0.7624], ["H", "3d", 0.0614, 0.2608, 0.8941], ["H", "3d", 0.0593, 0.4754, 0.5441], ["H", "3d", 0.0687, 0.6708, 0.499], ["H", "3d", 0.0762, 0.5406, 0.7309], ["H", "3d", 0.0665, 0.3474, 0.0145], ["H", "3d", 0.1136, 0.4668, 0.7239], ["H", "3d", 0.0873, 0.7735, 0.4509], ["H", "3d", 0.1492, 0.7362, 0.3489], ["H", "3d", 0.1649, 0.7611, 0.5696], ["H", "3d", 0.2563, 0.1654, 0.7461], ["H", "3d", 0.2759, 0.2324, 0.9273], ["H", "3d", 0.2865, 0.0334, 0.9754], ["H", "3d", 0.3184, 0.2771, 0.7212], ["H", "3d", 0.3316, 0.1125, 0.314], ["H", "3d", 0.3904, 0.0568, 0.3186], ["H", "3d", 0.3924, 0.3338, 0.1709], ["H", "3d", 0.3924, 0.1185, 0.4952], ["H", "3d", 0.4455, 0.1692, 0.3059], ["H", "3d", 0.4265, -0.0024, 0.7319], ["H", "3d", 0.4972, 0.4021, 0.2547], ["H", "3d", 0.4797, 0.3977, 0.031], ["Sb", "1a", 0, 0, 0.0026], ["Sb", "1b", "1/3", "2/3", 0.468], ["Sb", "1c", "2/3", "1/3", 0.3889], ["Sb", "3d", 0.0208, 0.1534, 0.5147], ["Sb", "3d", 0.2167, 0.7146, 0.9574], ["Sb", "3d", 0.5032, 0.197, 0.8779], ["S", "3d", 0.1286, 0.5081, 0.2227], ["S", "3d", 0.1971, 0.1699, 0.246], ["S", "3d", 0.4938, 0.3562, 0.6117], ["O", "3d", 0.0143, 0.8191, 0.4274], ["O", "3d", 0.031, 0.8794, 0.13], ["O", "3d", 0.046, 0.4468, 0.3189], ["O", "3d", 0.1301, 0.4705, 0.0439], ["O", "3d", 0.1311, 0.5953, 0.1966], ["O", "3d", 0.205, 0.0876, 0.2656], ["O", "3d", 0.2085, 0.522, 0.323], ["O", "3d", 0.2807, 0.2424, 0.1709], ["O", "3d", 0.4111, 0.3586, 0.5758], ["O", "3d", 0.4729, 0.2611, 0.62], ["O", "3d", 0.5318, 0.3992, 0.7874], ["O", "3d", 0.5604, 0.4027, 0.4681], ["F", "3d", 0.0609, 0.2621, 0.3768], ["F", "3d", 0.0991, 0.64, 0.8447], ["F", "3d", 0.1003, 0.0283, 0.837], ["F", "3d", 0.1049, 0.2346, 0.7021], ["F", "3d", 0.1567, 0.7629, 0.096], ["F", "3d", 0.1987, 0.4317, 0.7657], ["F", "3d", 0.2356, 0.6483, 0.633], ["F", "3d", 0.2459, 0.0659, 0.6285], ["F", "3d", 0.3927, 0.1878, 0.972], ["F", "3d", 0.4238, 0.0978, 0.7207], ["F", "3d", 0.4746, 0.0988, 0.0458], ["F", "3d", 0.563, 0.2711, 0.2288]], "relaxed_in": "HSEsol", "starting_structure": "one from the Crystallography Open Database (Waskowska and Lis, Acta Crystallographica C (39,1983-), 1988), to which we added H by geometry, and in which we moved one misplaced Sb site"}, "notes_on_the_results": {"notes": ["Our DFT code calculated the response to a field by perturbation theory in HSEsol, for the relaxed crystal. The field's k-mesh was a little too coarse. So the response is corrected by two thirds of the change that r²SCAN shows from that mesh to a converged one, since HSE06's electronic permittivity changed by about that share in our tests. Uncorrected, its mean is 2.44.", "Electronic permittivity ε∞, with the ions held: 2.43 in the plane of a and b and 2.47 along c, with a mean of 2.45. Well below the gap and above the vibrations, the mean gives a refractive index of 1.564, and the birefringence is 0.012, with the higher index for a field along c.", "Born charges in e, as means over directions, with their range over an element's sites: N −0.72 to −0.62, H +0.40 to +0.60, Sb +3.51 to +3.69, S +3.65 to +3.66, O −1.70 to −1.58, F −1.24 to −1.04.", "The run for the vibrations at Γ was stopped at our time limit, so neither they nor the static permittivity are given."], "on_the_method": {"caveats": ["Our DFT code calculated the response to a field by perturbation theory in HSEsol, for the relaxed crystal. The field's k-mesh was a little too coarse. So the response is corrected by two thirds of the change that r²SCAN shows from that mesh to a converged one, since HSE06's electronic permittivity changed by about that share in our tests."]}}, "run_times": {"this_calculation": ["Our DFT code, r²SCAN DFPT Γ-point phonons with their ground state, unfinished (183 atoms, 3 k-points): 20 h on 16 vCPUs (Intel Xeon).", "Our DFT code, HSEsol single point (183 atoms, 2 k-points): 27 min on 16 vCPUs (AMD EPYC).", "Our DFT code, HSEsol DFPT permittivity and Born charges with their ground state (183 atoms, 2 k-points): 2.3 h on 32 vCPUs (Intel Xeon).", "Our DFT code, r²SCAN DFPT permittivity and Born charges with their ground state (183 atoms, 2 k-points): 12 min on 16 vCPUs (AMD EPYC).", "Our DFT code, r²SCAN DFPT permittivity and Born charges with their ground state (183 atoms, 9 k-points, further k-points of its own for the field's response): 5.6 min on 16 vCPUs (AMD EPYC).", "Together these used 407 vCPU-hours."]}}